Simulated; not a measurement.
{"material": "amorphous Ga₂O₃ on monolayer MoS₂", "family": "amorphous insulators on monolayer channels", "design": {"channel": "MoS2", "host": "Ga", "guest": null, "share": 0.1, "nitrogen": 0}, "what": "one periodic stack of amorphous Ga₂O₃ and monolayer MoS₂, with two interfaces", "formula": "Ga54Mo12H8O85S24", "method": "A stack is periodic, with one perfect trigonal prismatic sheet of 12 formula units between the two faces of a film of the insulator. The film was melted and quenched alone by the learned potential PET-MAD, with every mass set to 25 u, and four hydrogens on each face, which extra anions balance (two H₂O in an oxide). Restraints kept it within 21 Å, the anions apart, and each hydrogen on an anion near its face. That potential, with D3's dispersion, laid the sheet on the film and set the stack's height. Then r²SCAN+rVV10 relaxed its atoms for up to about eight steps at Γ, and r²SCAN at one other k-point lined up the sheet and the film's middle by the potentials at their atoms. The insulator's edges are medians over 6 cells of the glass alone, which PET-MAD quenched and r²SCAN relaxed. They are from PBE0 with 1/ε∞ of exact exchange, in one snapshot of PET-MAD's zero-point and 300 K vibrations. The sheet is cut from the 2H crystal, as r²SCAN+rVV10 relaxes that. Its edges are the free sheet's in HSE06, each moved as spin–orbit coupling moves r²SCAN's. The code is our DFT code, but for the crystal, the spin–orbit shifts and the glass's ε∞, which are VASP's.", "check_against_measurements": {"summary": "This method failed its check, against 20 barriers for holes by photoemission on MoS₂ and WS₂ of one or more layers. A change of insulator was 1.31 eV off (root mean square), where 0.5 was allowed and predicting no change gives 1.28. The values were 1.0 eV off, and the worst, one each of TiO₂ and ZnO, 2.5 eV. Three changes of channel on silica were 0.95 eV off, against 0.57. Six conduction edges by internal photoemission were from 0.4 eV too low to 1.4 eV too high. These figures are from before hydrogen was tethered to the anions in the melt. The channel's gap, which the barrier for electrons subtracts, is unchecked, as are the density, the permittivity and the bonds.", "properties": {}}, "caveats": ["The barriers rest on the dipoles of the film's faces, which the potential and the assumed amount of hydrogen set, and the standard errors leave that out. The potential feels no long-range field, and nothing keeps a film unpolarised. So a stack's barriers are for the film's middle, between faces whose own can differ by 2 eV. An insulator that is grown on a sheet may meet it quite differently, and its screening of the sheet's gap isn't included.", "A stack has a gap if r²SCAN gives it over 0.3 eV at its one k-point. The others are averaged in, and the mean is unsound if they are the majority.", "By our own rule, a cell is partly crystallised if its cations' strongest Bragg peak is over half a perfect crystal's. Glassy ones have 0.15 to 0.4 of it, and some lie between.", "The hybrid's gaps of these glasses can miss those of real films by about 2 eV either way. Silica's is 9.9 eV against a measured 8.9 (Afanas'ev and Stesmans, 2000).", "The quick quench leaves defects in some films, such as molecules of water, or silicon with under four anions."], "this_stack": {"electron_barrier_ev": 0.671, "hole_barrier_ev": 1.927, "r2scan_gap_at_one_k_point_ev": 2.09}, "mean_of_all_stacks": {"electron_barrier_ev": 0.221, "hole_barrier_ev": 2.376, "percent_with_a_gap": 100.0}, "partly_crystallised": false, "strongest_bragg_peak_of_the_cations": 0.232, "closest_pair_across_without_hydrogen": {"atoms": "S–O", "angstrom": 2.95}, "hydrogens_on_no_anion": 0, "oxygens_with_two_or_more_hydrogens": 0, "quench_ps": 15.0, "structure_from_learned_potential": {"lattice_angstrom": [[11.0, 0.0, 0.0], [-5.5, 9.526, 0.0], [0.0, 0.0, 25.377]], "sites_fractional": [["Mo", 0.1968, 0.6716, 0.0574], ["S", 0.864, 0.3376, 0.996], ["S", 0.8618, 0.3374, 0.1183], ["Mo", 0.3627, 0.0045, 0.0567], ["S", 0.0309, 0.6706, 0.9956], ["S", 0.0291, 0.6719, 0.118], ["Mo", 0.1963, 0.1702, 0.0566], ["S", 0.8633, 0.8375, 0.9948], ["S", 0.8634, 0.8369, 0.1158], ["Mo", 0.3649, 0.5048, 0.0581], ["S", 0.0306, 0.1722, 0.9953], ["S", 0.0296, 0.17, 0.1183], ["Mo", 0.53, 0.8385, 0.0573], ["S", 0.1976, 0.504, 0.9974], ["S", 0.1959, 0.5046, 0.1188], ["Mo", 0.5298, 0.3371, 0.0566], ["S", 0.1971, 0.005, 0.995], ["S", 0.1961, 0.0043, 0.1178], ["Mo", 0.6962, 0.6704, 0.0564], ["S", 0.3632, 0.3377, 0.996], ["S", 0.3632, 0.3355, 0.1183], ["Mo", 0.8628, 0.0047, 0.0561], ["S", 0.5311, 0.673, 0.9966], ["S", 0.5325, 0.6738, 0.1187], ["Mo", 0.6953, 0.1705, 0.0568], ["S", 0.3627, 0.837, 0.9958], ["S", 0.3632, 0.839, 0.1185], ["Mo", 0.8625, 0.5043, 0.0568], ["S", 0.5292, 0.1708, 0.9953], ["S", 0.5292, 0.1711, 0.118], ["Mo", 0.0311, 0.8382, 0.056], ["S", 0.696, 0.5043, 0.9952], ["S", 0.6957, 0.5041, 0.118], ["Mo", 0.0295, 0.3367, 0.0575], ["S", 0.6951, 0.0042, 0.9953], ["S", 0.6967, 0.0052, 0.1181], ["O", 0.7827, 0.3194, 0.3955], ["Ga", 0.7104, 0.228, 0.5451], ["O", 0.0103, 0.6084, 0.4175], ["O", 0.1449, 0.4788, 0.5999], ["Ga", 0.786, 0.0687, 0.6322], ["O", 0.0148, 0.8733, 0.3965], ["Ga", 0.9826, 0.8114, 0.7175], ["O", 0.2951, 0.8341, 0.6287], ["O", 0.0709, 0.4333, 0.3579], ["O", 0.9433, 0.0155, 0.4882], ["O", 0.3334, 0.2281, 0.6352], ["O", 0.4844, 0.5776, 0.3671], ["O", 0.4333, 0.7823, 0.8493], ["Ga", 0.1738, 0.719, 0.4544], ["Ga", 0.8974, 0.6942, 0.4261], ["Ga", 0.9505, 0.8506, 0.8535], ["O", 0.459, 0.328, 0.532], ["Ga", 0.7119, 0.2811, 0.8062], ["Ga", 0.4328, 0.6904, 0.4833], ["O", 0.3761, 0.6883, 0.5528], ["O", 0.7835, 0.049, 0.4323], ["O", 0.538, 0.1428, 0.3909], ["Ga", 0.4495, 0.9251, 0.6742], ["O", 0.6381, 0.0998, 0.8223], ["O", 0.7533, 0.0866, 0.5596], ["O", 0.131, 0.4418, 0.7148], ["O", 0.166, 0.6469, 0.803], ["O", 0.8273, 0.4523, 0.2833], ["O", 0.429, 0.9902, 0.2859], ["Ga", 0.4608, 0.8549, 0.3129], ["Ga", 0.0329, 0.5293, 0.7428], ["Ga", 0.0746, 0.2092, 0.4549], ["Ga", 0.8376, 0.5477, 0.6406], ["Ga", 0.7176, 0.1202, 0.3793], ["Ga", 0.0215, 0.379, 0.6524], ["O", 0.6956, 0.8104, 0.5545], ["O", 0.6229, 0.3135, 0.7506], ["O", 0.5452, 0.8828, 0.4831], ["Ga", 0.9452, 0.3748, 0.3013], ["Ga", 0.2746, 0.5271, 0.3734], ["O", 0.9888, 0.324, 0.4672], ["Ga", 0.1856, 0.368, 0.2541], ["O", 0.7806, 0.9033, 0.6533], ["O", 0.7669, 0.7868, 0.8679], ["O", 0.6379, 0.4217, 0.6631], ["O", 0.2922, 0.6421, 0.4344], ["Ga", 0.6086, 0.5832, 0.4162], ["O", 0.1208, 0.9521, 0.6765], ["Ga", 0.9684, 0.5142, 0.8587], ["O", 0.2108, 0.1954, 0.7526], ["O", 0.3301, 0.6619, 0.3178], ["O", 0.5923, 0.5254, 0.8136], ["O", 0.5266, 0.5542, 0.5955], ["Ga", 0.0795, 0.9664, 0.515], ["O", 0.647, 0.0782, 0.6726], ["O", 0.5006, 0.7768, 0.6586], ["O", 0.1086, 0.5107, 0.8931], ["Ga", 0.1442, 0.8792, 0.613], ["O", 0.7652, 0.3764, 0.8731], ["Ga", 0.616, 0.5147, 0.5332], ["O", 0.2912, 0.9062, 0.4357], ["Ga", 0.5475, 0.9258, 0.7977], ["O", 0.3757, 0.2551, 0.8534], ["O", 0.6011, 0.1698, 0.485], ["O", 0.878, 0.9227, 0.2311], ["Ga", 0.6868, 0.4905, 0.3124], ["Ga", 0.2721, 0.1067, 0.7045], ["Ga", 0.3493, 0.3494, 0.4798], ["O", 0.2534, 0.0003, 0.5565], ["Ga", 0.5899, 0.4653, 0.7429], ["O", 0.8378, 0.1819, 0.3188], ["O", 0.0447, 0.4009, 0.2421], ["O", 0.0831, 0.1656, 0.265], ["O", 0.9044, 0.4463, 0.6775], ["Ga", 0.8749, 0.9385, 0.4099], ["O", 0.8806, 0.3984, 0.5519], ["O", 0.2919, 0.4017, 0.3142], ["O", 0.0142, 0.7681, 0.492], ["O", 0.0039, 0.9148, 0.5814], ["O", 0.4101, 0.8624, 0.7451], ["Ga", 0.4908, 0.9857, 0.4384], ["O", 0.26, 0.3632, 0.4161], ["O", 0.7366, 0.4947, 0.4808], ["O", 0.8653, 0.7177, 0.6624], ["O", 0.904, 0.422, 0.7931], ["O", 0.2943, 0.466, 0.8061], ["Ga", 0.3994, 0.1711, 0.5759], ["O", 0.2437, 0.9863, 0.7754], ["O", 0.0795, 0.7113, 0.723], ["Ga", 0.0754, 0.4099, 0.531], ["O", 0.2886, 0.1266, 0.3546], ["O", 0.1219, 0.6071, 0.516], ["O", 0.0295, 0.1238, 0.3882], ["Ga", 0.5268, 0.7229, 0.5926], ["O", 0.2054, 0.1149, 0.467], ["Ga", 0.2292, 0.1113, 0.8209], ["Ga", 0.4204, 0.4328, 0.8466], ["O", 0.9113, 0.8203, 0.78], ["O", 0.0996, 0.0106, 0.8701], ["O", 0.7495, 0.5651, 0.3775], ["Ga", 0.245, 0.378, 0.7424], ["O", 0.6571, 0.8588, 0.7704], ["Ga", 0.9645, 0.4237, 0.4154], ["Ga", 0.827, 0.8013, 0.6029], ["O", 0.184, 0.3204, 0.5163], ["Ga", 0.9329, 0.5946, 0.5337], ["Ga", 0.2644, 0.5887, 0.8499], ["O", 0.5031, 0.5646, 0.4833], ["Ga", 0.7081, 0.7284, 0.8007], ["Ga", 0.1973, 0.0063, 0.409], ["Ga", 0.7459, 0.9688, 0.5033], ["O", 0.9613, 0.1998, 0.6449], ["Ga", 0.4494, 0.131, 0.3263], ["O", 0.0407, 0.6773, 0.5995], ["O", 0.5163, 0.3256, 0.3145], ["Ga", 0.3686, 0.3253, 0.3626], ["Ga", 0.2332, 0.8172, 0.7682], ["O", 0.5645, 0.7958, 0.2698], ["Ga", 0.4618, 0.4129, 0.6426], ["O", 0.4193, 0.439, 0.7102], ["O", 0.3915, 0.5439, 0.8963], ["Ga", 0.6357, 0.317, 0.4373], ["O", 0.361, 0.4996, 0.2245], ["Ga", 0.7394, 0.8137, 0.2774], ["O", 0.6724, 0.6565, 0.7287], ["Ga", 0.6441, 0.7948, 0.7023], ["O", 0.7604, 0.7564, 0.4394], ["O", 0.5801, 0.2104, 0.5963], ["O", 0.829, 0.921, 0.335], ["Ga", 0.213, 0.6698, 0.5874], ["O", 0.9363, 0.6661, 0.871], ["Ga", 0.6046, 0.2313, 0.6753], ["O", 0.4955, 0.367, 0.4237], ["O", 0.4232, 0.085, 0.6874], ["Ga", 0.959, 0.1072, 0.3222], ["Ga", 0.4609, 0.6007, 0.2908], ["O", 0.7839, 0.6012, 0.5739], ["O", 0.6514, 0.6155, 0.276], ["O", 0.5572, 0.9313, 0.375], ["H", 0.8557, 0.8923, 0.195], ["H", 0.8476, 0.4787, 0.2467], ["H", 0.3609, 0.559, 0.1965], ["H", 0.0256, 0.0926, 0.2388], ["H", 0.729, 0.316, 0.9035], ["H", 0.8378, 0.6208, 0.8808], ["H", 0.3408, 0.4903, 0.9269], ["H", 0.4911, 0.7856, 0.8786]]}, "structure_after_r2scan": {"lattice_angstrom": [[11.0, 0.0, 0.0], [-5.5, 9.526, 0.0], [0.0, 0.0, 25.377]], "sites_fractional": [["Mo", 0.2374, 0.6863, 0.0552], ["S", 0.9045, 0.3514, 0.9933], ["S", 0.9027, 0.3517, 0.1165], ["Mo", 0.4041, 0.0188, 0.0545], ["S", 0.0722, 0.6852, 0.9929], ["S", 0.0704, 0.6859, 0.1163], ["Mo", 0.2372, 0.185, 0.0545], ["S", 0.9044, 0.8519, 0.9924], ["S", 0.9053, 0.8518, 0.1144], ["Mo", 0.4052, 0.5189, 0.0559], ["S", 0.071, 0.1861, 0.9928], ["S", 0.0704, 0.184, 0.1165], ["Mo", 0.5711, 0.852, 0.0551], ["S", 0.2364, 0.5178, 0.9956], ["S", 0.2362, 0.5189, 0.1164], ["Mo", 0.571, 0.3518, 0.0547], ["S", 0.2383, 0.0194, 0.9925], ["S", 0.2375, 0.0184, 0.1159], ["Mo", 0.7374, 0.685, 0.0544], ["S", 0.4044, 0.3526, 0.9935], ["S", 0.4042, 0.3504, 0.1165], ["Mo", 0.9042, 0.0191, 0.0541], ["S", 0.571, 0.6856, 0.9937], ["S", 0.5726, 0.6865, 0.117], ["Mo", 0.7372, 0.1851, 0.0547], ["S", 0.4041, 0.8514, 0.9932], ["S", 0.4046, 0.853, 0.1165], ["Mo", 0.9047, 0.5188, 0.0545], ["S", 0.571, 0.1854, 0.9929], ["S", 0.5705, 0.185, 0.1162], ["Mo", 0.072, 0.8522, 0.0539], ["S", 0.7375, 0.5187, 0.993], ["S", 0.7378, 0.5186, 0.1161], ["Mo", 0.0693, 0.3505, 0.0554], ["S", 0.7368, 0.0182, 0.9929], ["S", 0.7382, 0.019, 0.1162], ["O", 0.7701, 0.314, 0.3966], ["Ga", 0.6983, 0.2238, 0.5457], ["O", 0.9984, 0.6043, 0.4175], ["O", 0.1334, 0.4759, 0.6004], ["Ga", 0.7745, 0.0641, 0.6321], ["O", 0.0021, 0.8693, 0.3969], ["Ga", 0.9744, 0.8084, 0.718], ["O", 0.2841, 0.8311, 0.6291], ["O", 0.0597, 0.4296, 0.3588], ["O", 0.931, 0.0116, 0.4886], ["O", 0.3226, 0.2248, 0.6354], ["O", 0.4725, 0.5752, 0.3681], ["O", 0.4257, 0.7845, 0.8496], ["Ga", 0.1615, 0.7141, 0.4548], ["Ga", 0.8856, 0.6904, 0.4264], ["Ga", 0.9413, 0.8439, 0.8548], ["O", 0.4473, 0.3251, 0.5327], ["Ga", 0.7066, 0.2809, 0.8064], ["Ga", 0.4208, 0.6873, 0.484], ["O", 0.3648, 0.6853, 0.5535], ["O", 0.7705, 0.0433, 0.4325], ["O", 0.5237, 0.139, 0.392], ["Ga", 0.4389, 0.9225, 0.6743], ["O", 0.634, 0.0993, 0.8211], ["O", 0.7408, 0.0822, 0.5598], ["O", 0.1201, 0.4366, 0.7154], ["O", 0.1584, 0.6449, 0.8036], ["O", 0.8194, 0.4517, 0.2848], ["O", 0.4165, 0.9853, 0.2869], ["Ga", 0.4482, 0.8494, 0.3134], ["Ga", 0.0258, 0.5279, 0.7431], ["Ga", 0.063, 0.205, 0.4556], ["Ga", 0.8278, 0.5448, 0.6412], ["Ga", 0.7053, 0.1157, 0.3797], ["Ga", 0.0112, 0.3752, 0.653], ["O", 0.6844, 0.8066, 0.5544], ["O", 0.6161, 0.3109, 0.7507], ["O", 0.5327, 0.8794, 0.4835], ["Ga", 0.935, 0.3712, 0.3019], ["Ga", 0.2629, 0.5229, 0.3743], ["O", 0.9773, 0.32, 0.4675], ["Ga", 0.176, 0.3628, 0.2555], ["O", 0.7697, 0.8996, 0.6535], ["O", 0.758, 0.7831, 0.8682], ["O", 0.6282, 0.4187, 0.6634], ["O", 0.2806, 0.6381, 0.4349], ["Ga", 0.5967, 0.5799, 0.4167], ["O", 0.111, 0.95, 0.6769], ["Ga", 0.9634, 0.5114, 0.8597], ["O", 0.1996, 0.1917, 0.7533], ["O", 0.3178, 0.6567, 0.3183], ["O", 0.5876, 0.5219, 0.8135], ["O", 0.5165, 0.5517, 0.5963], ["Ga", 0.0669, 0.9622, 0.5155], ["O", 0.6367, 0.0749, 0.6727], ["O", 0.49, 0.774, 0.6589], ["O", 0.1054, 0.5078, 0.8931], ["Ga", 0.1326, 0.876, 0.6135], ["O", 0.7606, 0.3716, 0.8745], ["Ga", 0.6046, 0.5114, 0.5339], ["O", 0.2782, 0.9014, 0.4362], ["Ga", 0.5401, 0.9246, 0.7975], ["O", 0.3657, 0.253, 0.8532], ["O", 0.588, 0.1658, 0.4859], ["O", 0.8652, 0.9134, 0.2305], ["Ga", 0.6755, 0.4849, 0.3133], ["Ga", 0.2623, 0.1048, 0.7048], ["Ga", 0.3379, 0.3485, 0.4811], ["O", 0.242, 0.997, 0.557], ["Ga", 0.5827, 0.4625, 0.7426], ["O", 0.8264, 0.1789, 0.3194], ["O", 0.0372, 0.3986, 0.2434], ["O", 0.0704, 0.1606, 0.2653], ["O", 0.8954, 0.4441, 0.6779], ["Ga", 0.8629, 0.9349, 0.4101], ["O", 0.8689, 0.3941, 0.5522], ["O", 0.2795, 0.3955, 0.3159], ["O", 0.0015, 0.7636, 0.4922], ["O", 0.9916, 0.9103, 0.5817], ["O", 0.4015, 0.8603, 0.7453], ["Ga", 0.4779, 0.9824, 0.4391], ["O", 0.248, 0.3588, 0.4173], ["O", 0.7252, 0.4908, 0.4818], ["O", 0.8563, 0.7149, 0.6631], ["O", 0.8969, 0.4225, 0.7936], ["O", 0.2907, 0.4675, 0.8055], ["Ga", 0.3882, 0.1674, 0.5763], ["O", 0.2347, 0.9835, 0.776], ["O", 0.0727, 0.7093, 0.7228], ["Ga", 0.0628, 0.4059, 0.5316], ["O", 0.2759, 0.1216, 0.3553], ["O", 0.1096, 0.6025, 0.5163], ["O", 0.018, 0.1206, 0.3886], ["Ga", 0.516, 0.7201, 0.593], ["O", 0.1927, 0.1104, 0.4677], ["Ga", 0.2194, 0.1078, 0.8214], ["Ga", 0.4152, 0.4319, 0.8461], ["O", 0.9028, 0.8125, 0.7812], ["O", 0.0915, 0.0044, 0.8707], ["O", 0.7372, 0.56, 0.3785], ["Ga", 0.2363, 0.3751, 0.7429], ["O", 0.6479, 0.8549, 0.7708], ["Ga", 0.9521, 0.4194, 0.4159], ["Ga", 0.8152, 0.7966, 0.6034], ["O", 0.172, 0.317, 0.5173], ["Ga", 0.9204, 0.5904, 0.534], ["Ga", 0.2606, 0.5891, 0.8496], ["O", 0.4911, 0.5613, 0.4843], ["Ga", 0.7004, 0.725, 0.8008], ["Ga", 0.1846, 0.0017, 0.4098], ["Ga", 0.7337, 0.9649, 0.5035], ["O", 0.9501, 0.1964, 0.6437], ["Ga", 0.437, 0.1266, 0.3271], ["O", 0.0297, 0.6742, 0.5995], ["O", 0.5053, 0.3208, 0.3156], ["Ga", 0.3557, 0.3191, 0.3641], ["Ga", 0.2248, 0.8151, 0.7688], ["O", 0.5534, 0.7916, 0.2711], ["Ga", 0.4522, 0.4094, 0.643], ["O", 0.4101, 0.4331, 0.7109], ["O", 0.3936, 0.5493, 0.8945], ["Ga", 0.6232, 0.3129, 0.438], ["O", 0.3513, 0.4925, 0.2261], ["Ga", 0.7279, 0.8084, 0.2776], ["O", 0.6623, 0.6534, 0.7286], ["Ga", 0.6333, 0.7914, 0.7027], ["O", 0.7486, 0.7524, 0.4395], ["O", 0.569, 0.2076, 0.5969], ["O", 0.8166, 0.9177, 0.3351], ["Ga", 0.2015, 0.6668, 0.5879], ["O", 0.9289, 0.6613, 0.8737], ["Ga", 0.5949, 0.2279, 0.676], ["O", 0.4841, 0.364, 0.4245], ["O", 0.4135, 0.0827, 0.688], ["Ga", 0.947, 0.1034, 0.3227], ["Ga", 0.4504, 0.5964, 0.292], ["O", 0.7724, 0.5973, 0.5747], ["O", 0.6402, 0.6105, 0.2775], ["O", 0.5446, 0.9282, 0.3754], ["H", 0.8535, 0.8749, 0.1956], ["H", 0.848, 0.4898, 0.2497], ["H", 0.3503, 0.5486, 0.1969], ["H", 0.015, 0.0883, 0.2386], ["H", 0.7259, 0.3079, 0.904], ["H", 0.83, 0.6138, 0.8834], ["H", 0.3468, 0.5026, 0.9267], ["H", 0.4843, 0.7883, 0.8788]]}, "definitions": "The barrier for holes is the channel's valence edge less the insulator's, and that for electrons is the insulator's conduction edge less the channel's. By our own rule, the glass's valence edge passes over one filled level for every 20 anions, which in oxides usually puts it 0.2 to 0.7 eV under the highest, and with nitrogen can put it further. Its conduction edge passes over up to as many empty levels that are spread over fewer than ten atoms.", "run_times": ["r²SCAN and HSE06 on the channel in our DFT code, 2 runs (3 to 12 atoms): 8 to 30 s each on 16 vCPUs (AMD EPYC, Intel Xeon).", "melt, quench and vibrations of the glass with PET-MAD, 6 runs (125 atoms): 2,142 to 2,286 s each on 4 vCPUs (AMD EPYC).", "r²SCAN relaxation of the glass in our DFT code, 6 runs (125 atoms): 135 to 645 s each on 16 vCPUs (AMD EPYC, Intel Xeon).", "levels of the glass in our DFT code, once with HSE06 and twice with dielectric-dependent PBE0, 6 runs (125 atoms): 434 to 827 s each on 16 vCPUs (AMD EPYC).", "melt and quench of the film with PET-MAD, 16 runs (147 atoms): 1,385 to 2,966 s each on 4 vCPUs (AMD EPYC, Intel Xeon).", "relaxation of the sheet on the film with PET-MAD and D3, 16 runs (183 atoms): 419 to 687 s each on 4 vCPUs (AMD EPYC).", "r²SCAN+rVV10 relaxation of the stack in our DFT code, 15 runs (183 atoms): 72 to 253 s each on 16 vCPUs (AMD EPYC, Intel Xeon).", "r²SCAN+rVV10 relaxation of the stack in our DFT code, with no result as it stopped with an error, 2 runs: 187 to 217 s each on 16 vCPUs (AMD EPYC)."]}